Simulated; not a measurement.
{"formula": "KGaUBr6", "space_group": "P-31c", "property": "electric field gradients and quadrupole couplings", "method": {"name": "r²SCAN+U (U = 1 eV on uranium)", "program": "dft", "known_error": "In our tests on 74 crystals, none a known magnet or with a U, 83 quadrupole couplings lay typically 10% from the measured ones, but small ones can be far off, and in four salts with nearly degenerate d orbitals Fe's Mössbauer splittings were mostly 1.6 to 3 times too large."}, "notes": ["The gradients are for atoms at rest. Vzz is the tensor's principal value of largest size. A coupling is the size of eQVzz/h, for the isotope's tabulated quadrupole moment Q (Stone, IAEA, INDC(NDS)-0833, 2021).", "Spin–orbit coupling is left out, which can move the gradients at and beside U. In our tests it moved some heavy elements' by next to nothing, and Bi's in Bi₂Se₃ by over half.", "The gradients are those of the magnetic state, whose order, uneven filling of the orbitals or slight distortion can give a site a gradient or an asymmetry that the structure's symmetry forbids. Where it makes a site's atoms differ, the largest is given. An NQR line leaves out the hyperfine field of that order, which would split it.", "The remaining notes are on the crystal's structure and ground state.", "The ground state's moments on uranium are the spins alone, without the orbital moments that spin–orbit coupling brings. The real moments on uranium, and their order, may be quite different, or they may vanish.", "In our tests on UO₂, CeO₂ and CeF₃, the gap in r²SCAN+U was about 1 to 3 eV too narrow (against the measured gaps in Chen and Kaltsoyannis, J. Phys. Chem. C 126, 11426, 2022; Lukens et al., Chemical Science, 2023; and Itoh et al., Journal of Luminescence, 2009).", "With spin–orbit coupling a gap in r²SCAN+U is usually too narrow, so it needn't be nearer the real one than the gap without.", "r²SCAN+U can choose the wrong magnetic order, or give one to a crystal that really has none."], "caution": "Some of these results are doubtful; see the notes after them.", "structure": {"cell": {"a": 7.708, "c": 13.552}, "sites": [["K", "2b", 0, 0, 0], ["Ga", "2c", "1/3", "2/3", 0.25], ["U", "2d", "2/3", "1/3", 0.25], ["Br", "12i", 0.0294, 0.378, 0.6312]], "relaxed_in": "r²SCAN+U (U = 1 eV on uranium)", "starting_structure": "a calculated one from the Alexandria database"}, "values": {"sites": {"K": {"Vzz_1e21_V_per_m2": 0.23, "asymmetry": 0.0, "isotope": "39K", "quadrupole_coupling_size_MHz": 0.332, "highest_NQR_line_MHz": 0.166}, "Ga": {"Vzz_1e21_V_per_m2": 0.5, "asymmetry": 0.0, "isotope": "69Ga", "quadrupole_coupling_size_MHz": 2.06, "highest_NQR_line_MHz": 1.03}, "U": {"Vzz_1e21_V_per_m2": null}, "Br": {"Vzz_1e21_V_per_m2": -8.72, "asymmetry": 0.84, "Vzz_axis": "at 84° to its shortest bond (to U)", "isotope": "79Br", "quadrupole_coupling_size_MHz": 65.1, "highest_NQR_line_MHz": 36.2}}}, "ground_state": {"method": "r²SCAN+U", "program": "dft", "energy_above_hull_meV_per_atom": 102, "magnetic_order": "ferromagnetic", "kind_of_order_is_decided_in_this_method": false}, "notes_on_the_results": {"notes": ["In 10²¹ V/m², Vzz comes out as +9.34 (asymmetry 0.00) at U. That isn't given as a value, since the f shell may be partly filled, and this calculation can't be relied on for which of its orbitals are filled.", "By Löwdin's projections, Br's p orbital along the axis of Vzz holds 1.85 electrons, and the two across it 1.75 each on average. These counts move charge from anions to cations, so they compare only between sites with like neighbours, and to about 0.03 electron. In our tests an imbalance of under 0.2 electron followed the gradient poorly.", "Where the asymmetry is near 1, Vzz's sign and axis say little.", "The remaining notes are on the crystal's structure and ground state.", "The magnetic order is undecided, since the lowest states are too close to rank with confidence. The spins lie 7.7 Å or more apart and hardly couple, so they would be paramagnetic at all but the lowest temperatures.", "The electrons with a U may settle in several states, and this is the lowest that a search found in this cell."]}, "run_times": {"this_property": ["r²SCAN+U single point with electric field gradients (18 atoms, 75 k-points, spin-polarised): 33 s on 16 vCPUs (AMD EPYC).", "r²SCAN+U single point (18 atoms, 75 k-points, spin-polarised): 41 s on 16 vCPUs (Intel Xeon).", "Together these used 20 vCPU-minutes."]}}